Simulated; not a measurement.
{"formula": "Ba2Pd4ZnSb3", "space_group": "P-4m2", "property": "Bader charges", "method": {"name": "r²SCAN, with Bader's analysis of the density", "program": "our DFT code", "known_error": "In our tests on over 100 crystals, our DFT code's and VASP's mean charges of an element differed by 0.01 e in the median, and by about 0.3 e at most, in perchlorates, where our DFT code's match a calculation with all the electrons."}, "notes": ["Sites are numbered by element in the order of the structure's list, and are given only where an element's atoms differ by 0.05 e or more.", "A Bader charge is not an oxidation state: in a salt it's usually smaller, and in an alloy it also counts how the atoms share the space.", "Our own script averages the atoms' charges, and gives any maximum of the density on a bond between two like atoms of a non-metal or metalloid to those atoms.", "Electrons between the atoms, as in an electride, count as an atom's unless the density has a maximum there.", "The values leave out spin–orbit coupling."], "structure": {"cell": {"a": 4.716, "c": 10.616}, "sites": [["Ba", "2g", 0, 0.5, 0.2491], ["Pd", "1a", 0, 0, 0], ["Pd", "1b", 0.5, 0.5, 0], ["Pd", "2g", 0, 0.5, 0.6153], ["Zn", "1c", 0.5, 0.5, 0.5], ["Sb", "1d", 0, 0, 0.5], ["Sb", "2g", 0, 0.5, 0.8737]], "relaxed_in": "r²SCAN", "starting_structure": "a calculated one from the Alexandria database"}, "values": {"mean_charges_e": {"Ba": 1.29, "Pd": -0.63, "Zn": 0.28, "Sb": -0.11}, "charges_of_unlike_sites_e": {"Pd1": -0.52, "Pd2": -0.52, "Pd3": -0.75}, "mean_basin_volumes_Å3": {"Ba": 25.7, "Pd": 22.5, "Zn": 16.9, "Sb": 26.0}}, "ground_state": {"method": "r²SCAN", "program": "our DFT code", "energy_above_hull_meV_per_atom": 36, "magnetic_order": "none"}, "run_times": {"this_property": ["Our DFT code, r²SCAN single point with Bader charges (10 atoms, 384 k-points): 63 s on 4 vCPUs (AMD EPYC)."]}}